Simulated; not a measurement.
{"formula": "Ca6SnO8", "space_group": "Fm-3m", "property": "point defect", "of": {"defect": "interstitial O"}, "method": {"name": "HSE06 supercell at one k-point, with the atoms held where r²SCAN left them after a search in PBEsol, and corrected for its size", "program": "VASP 6.6.1, with our DFT code for the band gap and the permittivities, and pydefect 0.10.1 for the correction", "known_error": "This sort of defect wasn't checked systematically, but donors' levels deeper than 0.1 eV were 0.3 eV from measured ones on average, and anion vacancies' 0.5 eV."}, "notes": ["Each charge's spin was chosen at a k-point that splits degenerate levels, and in PBEsol unless another came close there, so a higher one may be the true one. Only its likeliest places were calculated, so a lower one may have been missed. Only the nearest neighbours are listed, so longer bonds may be left out.", "The remaining notes are on the crystal's structure and ground state.", "The gap in r²SCAN is typically 20 to 30% too narrow, by our tests."], "caution": "Some of these results are doubtful; see the notes after them.", "structure": {"cell": {"a": 9.521}, "sites": [["Ca", "24d", 0, 0.25, 0.25], ["Sn", "4a", 0, 0, 0], ["O", "8c", 0.25, 0.25, 0.25], ["O", "24e", 0.2208, 0, 0]], "relaxed_in": "r²SCAN", "starting_structure": "a calculated one, made by putting other elements into a structure from the Materials Project or the Crystallography Open Database and relaxing it with the learned potential PET-OMat"}, "values": {"host_band_gap_eV": 4.9, "stable_charges": [2, 1, 0, -1, -2], "transition_levels": [{"charges": "+2/+1", "above_valence_band_eV": 0.26, "below_conduction_band_eV": 4.64}, {"charges": "+1/0", "above_valence_band_eV": 1.0, "below_conduction_band_eV": 3.91}, {"charges": "0/-1", "above_valence_band_eV": 3.46, "below_conduction_band_eV": 1.45}, {"charges": "-1/-2", "above_valence_band_eV": 4.12, "below_conduction_band_eV": 0.79}]}, "ground_state": {"method": "r²SCAN", "program": "our DFT code", "energy_above_hull_meV_per_atom": 14, "magnetic_order": "none"}, "notes_on_the_results": {"notes": ["Charges from +2 to −2 were calculated, in a supercell of 60 atoms whose images lie 9.5 Å apart. There, at one mean-value k-point, away from Γ, VASP relaxed 20 defect structures with PBEsol, and then, with r²SCAN, the best at each charge that the defect held. A relaxation stops, often at its first step in the second functional, once it is predicted to gain under 4 meV more in the first or 8 meV in the second, and that gain is counted. One that runs out of steps may have up to 50 meV left. The size correction (after Kumagai and Oba) uses a static permittivity of 11.1.", "VASP then ran HSE06 on five of the defect's structures and on the perfect cell, with the atoms held. Those are the states that were stable in r²SCAN or might become so, and the hybrid hasn't tested any other charge. The valence-band top is the perfect cell's highest level, moved by r²SCAN's step from its k-point to the true top, and the gap of 4.9 eV is HSE06's by our DFT code. These values leave out spin–orbit coupling, which hardly changes the ground state's gap.", "As the Fermi level rises through the gap, the defect's charge goes from +2 to +1, then 0, then −1, then −2. (+2/+1) lies 0.26 eV above the valence-band top and 4.64 eV below the conduction-band bottom. (+1/0) lies 1.00 eV above the valence-band top and 3.91 eV below the conduction-band bottom. (0/−1) lies 3.46 eV above the valence-band top and 1.45 eV below the conduction-band bottom. (−1/−2) lies 4.12 eV above the valence-band top and 0.79 eV below the conduction-band bottom.", "Counting from the valence-band top, the study from r²SCAN's energies, in the same gap, has (+2/+1) at 0.45 eV; (+1/0) at 1.06 eV; (0/−1) at 3.25 eV; (−1/−2) at 4.04 eV.", "At a charge of −2, it has 3 Ca at 2.19 Å and 3 O at 2.48 Å. At a charge of −1, with one unpaired electron and 77% of the atoms' spin on one O, it has 2 O at 2.18 to 2.34 Å and 2 Ca at 2.23 to 2.56 Å. At a charge of 0, it has 1 O at 1.50 Å. At a charge of +1, with one unpaired electron and 85% of the atoms' spin on two O, it has 1 O at 1.40 Å. At a charge of +2, with two unpaired electrons and 73% of the atoms' spin on two O, it has 1 O at 1.30 Å.", "At a charge of +1, HSE06 leaves a force of 1.7 eV/Å, net of any in the perfect cell, on an atom, so that state might gain up to some tenths of an eV by relaxing.", "That near the valence-band top, and at so high a charge, (+2/+1) may not lie in the gap at all, given the error of the correction for the cell's size.", "In the study in r²SCAN, the last hole at a charge of +2 is bound hardly more deeply, if at all, than one that traps itself in the perfect crystal, which gains 0.58 eV with its self-interaction avoided. So it may belong or pass to the host, and that charge may not be stable. HSE06 often makes so wide a gap too narrow, by a few tenths of an eV or, in the widest, by over 2 eV, so levels may lie further from one edge or both than is given, and one just inside the true gap may be missed."]}, "run_times": {"this_property": ["Our DFT code, r²SCAN single point (15 atoms, 4×4×4 k-mesh): 5 s on 4 vCPUs (Intel Xeon).", "Our DFT code, HSE06 single point with band energies (15 atoms, 3×3×3 k-mesh, bands at 1 k-point): 18 s on 16 vCPUs (AMD EPYC).", "Our DFT code, r²SCAN single point with band energies (15 atoms, 5×5×5 k-mesh, bands at 4 k-points): 10 s on 4 vCPUs (AMD EPYC).", "Our DFT code, r²SCAN DFPT Γ-point phonons, permittivity and Born charges with their ground state (15 atoms, 4×4×4 k-mesh, further k-points of its own for the field's response): 35 s on 16 vCPUs (Intel Xeon).", "pydefect, finite-size charge corrections, 21 runs: 2 to 4 s each on 4 vCPUs (AMD EPYC), summing to 58 s.", "Its runs, timed or not, include those on the perfect crystal, and the semilocal search for the defect's structures."]}}